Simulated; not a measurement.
{"formula": "C6H7Cl2N", "space_group": "P-1", "property": "electric field gradients and quadrupole couplings", "method": {"name": "r²SCAN+rVV10", "program": "dft", "known_error": "In our tests on 74 crystals, 83 quadrupole couplings of various elements lay typically 10% from the measured ones, and within 25% four times in five, though small ones can be far off."}, "notes": ["The gradients are for atoms at rest. Vzz is the tensor's principal value of largest size. A coupling is the size of eQVzz/h, for the isotope's tabulated quadrupole moment Q (Stone, IAEA, INDC(NDS)-0833, 2021). A site's number counts its element's sites in the structure's order.", "Our tests had no ²H, and no ¹⁴N in a molecule. Where water or a CH₃, NH₃ or NH₄ group turns, a measured coupling is an average, and can be far smaller.", "The remaining notes are on the crystal's structure and ground state.", "In a crystal of molecules, the gap in r²SCAN+rVV10 was typically 35 to 45% narrower than by G₀W₀ in our tests."], "caution": "Some of these results are doubtful; see the notes after them.", "values": {"sites": {"C1": {"Vzz_1e21_V_per_m2": -3.67, "asymmetry": 0.85}, "C2": {"Vzz_1e21_V_per_m2": 3.02, "asymmetry": 0.29}, "C3": {"Vzz_1e21_V_per_m2": -3.4, "asymmetry": 0.74}, "C4": {"Vzz_1e21_V_per_m2": 4.12, "asymmetry": 0.2}, "C5": {"Vzz_1e21_V_per_m2": 2.97, "asymmetry": 0.27}, "C6": {"Vzz_1e21_V_per_m2": 4.71, "asymmetry": 0.33}, "H1": {"Vzz_1e21_V_per_m2": 2.78, "asymmetry": 0.05, "isotope": "2H", "quadrupole_coupling_size_MHz": 0.192, "highest_NQR_line_MHz": 0.146}, "H2": {"Vzz_1e21_V_per_m2": 2.7, "asymmetry": 0.1, "isotope": "2H", "quadrupole_coupling_size_MHz": 0.187, "highest_NQR_line_MHz": 0.145}, "H3": {"Vzz_1e21_V_per_m2": 2.81, "asymmetry": 0.04, "isotope": "2H", "quadrupole_coupling_size_MHz": 0.194, "highest_NQR_line_MHz": 0.148}, "H4": {"Vzz_1e21_V_per_m2": 2.76, "asymmetry": 0.06, "isotope": "2H", "quadrupole_coupling_size_MHz": 0.191, "highest_NQR_line_MHz": 0.146}, "H5": {"Vzz_1e21_V_per_m2": 2.62, "asymmetry": 0.08, "isotope": "2H", "quadrupole_coupling_size_MHz": 0.181, "highest_NQR_line_MHz": 0.14}, "H6": {"Vzz_1e21_V_per_m2": 2.77, "asymmetry": 0.09, "isotope": "2H", "quadrupole_coupling_size_MHz": 0.192, "highest_NQR_line_MHz": 0.148}, "H7": {"Vzz_1e21_V_per_m2": 2.52, "asymmetry": 0.07, "isotope": "2H", "quadrupole_coupling_size_MHz": 0.174, "highest_NQR_line_MHz": 0.134}, "N": {"Vzz_1e21_V_per_m2": 1.8, "asymmetry": 0.07, "isotope": "14N", "quadrupole_coupling_size_MHz": 0.89, "highest_NQR_line_MHz": 0.682}, "Cl1": {"Vzz_1e21_V_per_m2": 0.82, "asymmetry": 0.71, "Vzz_axis": "at 18° to the line to its nearest atom, an H", "isotope": "35Cl", "quadrupole_coupling_size_MHz": 1.63, "highest_NQR_line_MHz": 0.879}, "Cl2": {"Vzz_1e21_V_per_m2": 35.2, "asymmetry": 0.02, "Vzz_axis": "towards a neighbouring C", "isotope": "35Cl", "quadrupole_coupling_size_MHz": 69.5, "highest_NQR_line_MHz": 34.8}}}, "structure": {"cell": {"a": 6.809, "b": 7.405, "c": 7.414, "alpha": 70.96, "beta": 76.99, "gamma": 72.5}, "sites": [["C", "2i", 0.1439, 0.1863, 0.2168], ["C", "2i", 0.2071, 0.1143, 0.0577], ["C", "2i", 0.2513, 0.4759, 0.0416], ["C", "2i", 0.2928, 0.2275, 0.8852], ["C", "2i", 0.317, 0.411, 0.8792], ["C", "2i", 0.3581, 0.1701, 0.702], ["H", "2i", 0.0734, 0.1081, 0.3544], ["H", "2i", 0.1129, 0.4211, 0.3212], ["H", "2i", 0.1878, 0.9702, 0.0726], ["H", "2i", 0.2618, 0.6152, 0.0514], ["H", "2i", 0.2592, 0.2754, 0.5967], ["H", "2i", 0.3838, 0.5015, 0.7466], ["H", "2i", 0.5198, 0.1757, 0.6459], ["N", "2i", 0.1653, 0.3638, 0.204], ["Cl", "2i", 0.1675, 0.6732, 0.4062], ["Cl", "2i", 0.3343, 0.9305, 0.7207]], "relaxed_in": "r²SCAN+rVV10", "starting_structure": "a measured one from the Crystallography Open Database"}, "ground_state": {"method": "r²SCAN+rVV10", "program": "dft", "energy_above_hull_meV_per_atom": 189, "magnetic_order": "none"}, "notes_on_the_results": {"notes": ["By Löwdin's projections, Cl1's p orbital along the axis of Vzz holds 1.89 electrons, and the two across it 1.92 each on average; Cl2's p orbital along the axis of Vzz holds 1.29 electrons, and the two across it 1.96 each on average. These counts move charge from anions to cations, so they compare only between sites with like neighbours, and to about 0.03 electron. In our tests such counts followed large changes of a gradient, but not always those of about 10%.", "Where the asymmetry is near 1, Vzz's sign and axis say little."]}, "run_times": {"this_property": ["r²SCAN+rVV10 single point with electric field gradients (32 atoms, 144 k-points): 16 s on 16 vCPUs (AMD EPYC).", "r²SCAN+rVV10 single point (32 atoms, 144 k-points): 19 s on 16 vCPUs (AMD EPYC).", "Together these used 9.3 vCPU-minutes."]}}